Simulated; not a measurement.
{"formula": "Rh2PdPt3", "space_group": "P4/mmm", "property": "orbital make-up of the electronic states", "method": {"name": "r²SCAN, with Löwdin's projections of the states", "program": "our DFT code", "known_error": "In our tests on 61 crystals, our DFT code and VASP agreed within 0.05 eV on a centre and 1 point on a share nine times in ten, but another choice of orbitals often changes a share by 10 to 60% of itself, and typically moves a centre by 0.1 eV, or by 0.3 for an early metal's d and 0.7 for a metal's p."}, "notes": ["Our DFT code projects the states on free atoms' orbitals, made orthogonal by Löwdin's method, and our own script averages over energy, so counts and shares are approximate.", "A shell's centre is the mean energy of the middle 80% of its filled states, over all its element's atoms, and its marks are the means around their 10% and 90% points. Its count includes its share of the bonds, so a formally empty shell has one too.", "Energies are from the Fermi level, and states are counted down to −12 eV. A shell may have gaps between its marks, so its centre is a mean and needn't be a level. Weight in a distant band can pull a mark far out, and the centre too.", "Densities of states are of both spins, and are converged to about 5%, except beside narrow peaks and in dips. Those at the Fermi level are averaged over about 0.1 eV, so beside a steep edge they take in its tail.", "The rest of the states lies in shells that aren't named, such as most elements' outer s, or in no orbital, as between the atoms. Most metals' empty p shells aren't projected on, so their neighbours' counts and shares take in part of that weight.", "These states are calculated without spin–orbit coupling, which would split Pt 5d.", "The remaining notes are on the crystal's structure and ground state.", "The magnetic orders were compared without spin–orbit coupling, which is strong on Rh, and can change which is lowest.", "r²SCAN can give a metal moments that are too large, or that the real one lacks, and can choose the wrong order."], "caution": "The crystal's structure or ground state is in some doubt; see the notes after the results.", "values": {"filled_shells": {"Rh 4d": {"electrons_per_atom": 8.1, "centre_eV": -2.89, "lower_mark_eV": -5.8, "upper_mark_eV": -0.5}, "Pd 4d": {"electrons_per_atom": 9.2, "centre_eV": -2.75, "lower_mark_eV": -5.3, "upper_mark_eV": -0.6}, "Pt 5d": {"electrons_per_atom": 8.9, "centre_eV": -3.59, "lower_mark_eV": -5.9, "upper_mark_eV": -0.8}}, "states_at_the_fermi_level_per_eV_per_atom": 1.4, "mean_states_per_eV_per_atom_in_ranges_from_the_fermi_level": {"−1.5 to 0 eV": 1.34, "−0.3 to 0 eV": 1.5, "0 to 0.3 eV": 1.36, "0 to 1.5 eV": 0.73}, "shares_at_the_fermi_level_percent": {"Pt 5d": 41, "Rh 4d": 39, "Pd 4d": 15, "the rest": 5}, "states_at_the_fermi_level_per_eV_per_atom_of_its_element": {"Rh 4d": 1.64, "Pd 4d": 1.26, "Pt 5d": 1.15}}, "structure": {"cell": {"a": 2.744, "c": 11.75}, "sites": [["Rh", "2g", 0, 0, 0.3352], ["Pd", "1a", 0, 0, 0], ["Pt", "1d", 0.5, 0.5, 0.5], ["Pt", "2h", 0.5, 0.5, 0.1719]], "relaxed_in": "r²SCAN", "starting_structure": "a calculated one from the Alexandria database"}, "ground_state": {"method": "r²SCAN", "program": "our DFT code", "energy_above_hull_meV_per_atom": 2, "magnetic_order": "antiferromagnetic", "kind_of_order_is_decided_in_this_method": false}, "notes_on_the_results": {"notes": ["Within 1.5 eV of the Fermi level the density of states, per eV and atom and averaged over about 0.1 eV, is highest (1.54) at −0.15 eV. Within 1.5 eV of the Fermi level it is lowest (0.25) at the upper end of that range.", "The remaining notes are on the crystal's structure and ground state.", "The magnetic order is undecided, since the lowest states are too close to rank with confidence."]}, "run_times": {"this_property": ["Our DFT code, r²SCAN single point with density of states (6 atoms, 507 k-points, 3,456-point k-mesh for the density of states, spin-polarised): 58 s on 16 vCPUs (AMD EPYC)."]}}